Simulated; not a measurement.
{"film": "phosphosilicate glass with one P to eight Si", "guest": "Mn", "method": "Plane-wave PAW DFT in our DFT code, at Γ, in fixed periodic cells with one added atom of the guest. Many starts were proposed by a learned potential, and r²SCAN found every structure here, with a cutoff of 330 eV, coarse grids and a held total spin. Energies are single points at those structures, with a free spin and the program's search for lower electronic states, in r²SCAN, r²SCAN+rVV10 and PBEsol at 570 eV, and in HSE06 and DD-PBE0 at 510 eV. (The cutoffs are smooth, and the program's warnings quote their upper ends, 10% higher.) Another method may prefer another site, spin or path than r²SCAN's. DD-PBE0 is PBE0 with 1/ε∞ of exact exchange, here 0.46. A full shell with a wide gap was tested for a magnetic state only in r²SCAN. There is no spin–orbit coupling, and no thermal or zero-point term. A cell's highest filled and lowest empty Kohn–Sham levels are given where they lie at the guest, shifted for its images, which can put them outside the gap.", "cells": "The film is modelled by 5 periodic cells, with no surface, which were chosen from 12 for a low energy and a wide gap. Each was built from chosen groups, with no dangling bond, by Wooten, Winer and Weaire's bond switching on our own rough springs, at a chosen 2.2 g/cm³, so its chemistry is assumed, and a deposited film has more defects. The learned potential PET-MAD-S 1.6 then relaxed each, with or without a brief anneal, and kept whichever of 50 or more local disturbances lowered it, and r²SCAN+rVV10 relaxed it to zero stress. This record uses 3 of them.", "check_against_measurements": "We found no measured energy of solution or charge level to check these against. Ten ions' bonds in silica, two silicate glasses and As₂Se₃ were a mean of 3.7% from those in X-ray absorption, and mostly too long, which missed our mark of 3%. The measured ions have compensating charges nearby, which these lack, and six are in a glass of another composition.", "known_errors": "Cells scatter by a median 0.14 eV, and in 10 trials another seed's first search moved the stablest energy by a mean of 0.15 eV (each about 6% of a typical one), and at worst by 0.65 eV. In cells four times as large, 9 energies at charge +1 moved by a mean of 0.02 eV (about 1%), 16 at +2 by 0.10 eV (2%), and 10 at higher charges by 0.25 eV (5%), and at worst by 0.53 eV. About a tenth of charged sites have a potential that is centred away from the guest, and can be further off. VASP's r²SCAN, at the same structures, differed from 21 energies of solution by a mean of 0.04 eV (1.5%). A search twice as hard found a site over 0.1 eV lower for 16 of 81 charges, and ended that much higher for 3. Real films have rarer and deeper sites, and other defects, than a few small cells do, and their density may differ.", "film_alone": {"atoms_in_a_cell": {"Si": 32, "P": 4, "O": 74}, "density_g_per_cm3": 2.31, "r²SCAN_permittivity_at_Γ_as_a_median_of_three_cells": {"static": 4.0, "optical": 2.19}, "gap_at_Γ_eV": {"r²SCAN": 6.0, "r²SCAN+rVV10": 5.88, "PBEsol": 5.3, "HSE06": 7.1, "DD-PBE0": 10.04}}, "definitions": "An energy of solution is that of moving one atom from its own crystal (Mn started in its antiferromagnetic tetragonal (γ) form, which in r²SCAN and r²SCAN+rVV10 slides to bcc, relaxed in each semilocal method on a dense mesh), or from the vacuum, to the lowest site found in a cell. Any electrons go to or from the middle of that method's gap. A real contact sets another Fermi level, and each eV higher adds the charge × 1 eV, so a negative energy needn't mean that the metal dissolves. A charge is the whole cell's, and needn't be the guest's oxidation state. Its images are corrected by Kumagai and Oba's scheme. Charges from 0 to +3 were tried. A learned potential relaxed over 100 starts in a cell, in its voids and its bonds, and at each charge r²SCAN relaxed the lowest few and some others. In cell 3 r²SCAN also started from low sites found there for Mg. In cell 1 r²SCAN also started from low sites found there for Ca. The guest replaces no atom, so a slow reaction with the film could end lower. A charge has values only if r²SCAN leaves no loose electron, hole or spin in the film in at least half of the cells, though the film's own bonds may take up or give a pair of electrons. A level under 0 or over the gap lies in a band. Two of the film's atoms count as bonded up to 0.33 Å over their covalent radii's sum, unless both are Si, Ge, B or P and they share two or more N, O or C neighbours. A bond is listed as broken or made only if their distance also changes by over 0.5 Å, and a metal's contacts with metals, Si or Ge aren't listed.", "stablest_charge_at_mid-gap": {"r²SCAN": "0", "r²SCAN+rVV10": "0", "PBEsol": "0", "HSE06": "+2", "DD-PBE0": "+2"}, "its_mean_energy_of_solution_eV": {"from_its_crystal": {"r²SCAN": 0.57, "r²SCAN+rVV10": 0.5, "PBEsol": 1.73}, "from_the_free_atom": {"r²SCAN": -2.65, "r²SCAN+rVV10": -2.95, "PBEsol": -2.82, "HSE06": -2.11, "DD-PBE0": -2.94}}, "references'_moments_μB": {"the_free_atom": 5.0, "an_atom_of_its_crystal": {"r²SCAN": 3.7, "r²SCAN+rVV10": 3.7, "PBEsol": 0.9}}, "mean_charge_levels_over_the_valence_edge_eV": {"r²SCAN": {"+3/+2": -1.12, "+2/0": 2.63}, "r²SCAN+rVV10": {"+3/+2": -1.1, "+2/0": 2.61}, "PBEsol": {"+3/+2": -0.86, "+2/0": 2.28}, "HSE06": {"+3/+2": -0.75, "+2/0": 3.57}, "DD-PBE0": {"+3/+2": 0.42, "+2/0": 5.47}}, "methods_agree_on": {"the_stablest_charge": false, "the_sign_from_its_crystal": true, "the_sign_from_the_free_atom": true}, "by_charge": {"0": {"mean_from_its_crystal_eV": {"r²SCAN": 0.57, "r²SCAN+rVV10": 0.5, "PBEsol": 1.73}, "mean_from_the_free_atom_eV": {"r²SCAN": -2.65, "r²SCAN+rVV10": -2.95, "PBEsol": -2.82, "HSE06": -2.08, "DD-PBE0": -2.03}, "r²SCAN_lowest_sites": {"cell 1": {"film's_bonds_changed": {"broken": {"P–O": 2}, "made": {"Si–O": 1, "P–O": 1}}, "neighbours_Å": "O 2.00, O 2.01, O 2.02, O 2.22", "guest's_Bader_charge_e": 1.54, "cell's_moment_μB": 5.0, "guest's_Hirshfeld_moment_μB": 4.57, "highest_filled_level": {"over_the_film's_valence_edge_eV": 1.99, "share_on_the_guest": 0.41}}, "cell 2": {"film's_bonds_changed": {"broken": {"Si–O": 1, "P–O": 1}, "made": {"Si–O": 1}}, "guest's_Bader_charge_e": 1.51, "cell's_moment_μB": 5.0, "guest's_Hirshfeld_moment_μB": 4.57, "highest_filled_level": {"over_the_film's_valence_edge_eV": 2.2, "share_on_the_guest": 0.59}, "lowest_empty_level": {"over_the_film's_valence_edge_eV": 5.7, "share_on_the_guest": 0.67}}, "cell 3": {"film's_bonds_changed": {"broken": {"P–O": 1}}, "neighbours_Å": "O 1.86, O 1.92, O 2.34", "guest's_Bader_charge_e": 1.5, "cell's_moment_μB": 5.0, "guest's_Hirshfeld_moment_μB": 4.64, "highest_filled_level": {"over_the_film's_valence_edge_eV": 1.48, "share_on_the_guest": 0.18}, "lowest_empty_level": {"over_the_film's_valence_edge_eV": 4.94, "share_on_the_guest": 0.82}}}}, "+3": {"mean_from_its_crystal_eV": {"r²SCAN": 5.44, "r²SCAN+rVV10": 5.21, "PBEsol": 5.98}, "mean_from_the_free_atom_eV": {"r²SCAN": 2.21, "r²SCAN+rVV10": 1.75, "PBEsol": 1.43, "HSE06": 2.19, "DD-PBE0": 1.67}, "r²SCAN_lowest_sites": {"cell 1": {"charge_correction_in_that_eV": 3.48, "film's_bonds_changed": {"broken": {"Si–O": 1}, "made": {"Si–O": 1}}, "neighbours_Å": "O 1.78, O 1.93, O 2.22, O 2.44, O 2.46", "guest's_Bader_charge_e": 1.88, "cell's_moment_μB": 4.0, "guest's_Hirshfeld_moment_μB": 3.81, "lowest_empty_level": {"over_the_film's_valence_edge_eV": -2.09, "share_on_the_guest": 0.57}}}}}, "doubts": ["Some of these results are doubtful; see the notes after them."], "notes_on_the_results": {"doubts": ["No lower charge than the stablest was tried.", "At charge +1, the cells' sites rank quite differently in PBEsol, HSE06 and DD-PBE0 than in r²SCAN, so the mean there is probably too high, and its levels unsure."]}, "run_times": ["the guest's starting places, by geometry alone, 3 runs: 7 to 9 s each on 4 vCPUs (AMD EPYC 9755).", "relaxations with a learned potential, and not DFT, 24 runs (111 atoms): 3 to 22 s each on one shared H100.", "relaxations at each charge, in r²SCAN at the searches' cutoff, in our DFT code, 3 runs (111 atoms): 249 to 260 s each on one H100.", "relaxations at each charge, in r²SCAN at the searches' cutoff, in our DFT code, 11 runs (111 atoms): 199 to 2,760 s each on 4 vCPUs (AMD EPYC 9755).", "relaxations of the film with the guest taken out, in r²SCAN at the searches' cutoff, in our DFT code, 5 runs (110 atoms): 150 to 461 s each on 4 vCPUs (AMD EPYC 9755).", "single points in r²SCAN, with the search for lower states, in our DFT code, 5 runs (110 atoms): 50 to 165 s each on 8 vCPUs (AMD EPYC 9755).", "single points in r²SCAN, then r²SCAN+rVV10, then PBEsol, with the search for lower states, in our DFT code, 15 runs (110 to 111 atoms): 50 to 324 s each on 8 vCPUs (AMD EPYC, AMD EPYC 9755).", "single points in HSE06, then DD-PBE0, with the search for lower states, in our DFT code, 3 runs (110 atoms): 14 to 17 s each on one H200.", "single points in HSE06, then DD-PBE0, with the search for lower states, in our DFT code, 12 runs (111 atoms): 27 to 37 s each on one H100.", "the free atom in r²SCAN, in our DFT code (1 atoms): 28 s on 8 vCPUs (AMD EPYC).", "the free atom in r²SCAN+rVV10, in our DFT code (1 atoms): 37 s on 8 vCPUs (AMD EPYC).", "the free atom in PBEsol, in our DFT code (1 atoms): 21 s on 8 vCPUs (AMD EPYC).", "the free atom in HSE06, in our DFT code (1 atoms): 31 s on 8 vCPUs (AMD EPYC).", "the free atom in DD-PBE0, in our DFT code (1 atoms): 67 s on 8 vCPUs (AMD EPYC 9755).", "the guest's own crystal, relaxed in r²SCAN, in our DFT code (2 atoms): 22 s on 8 vCPUs (AMD EPYC).", "the guest's own crystal, relaxed in r²SCAN+rVV10, in our DFT code (2 atoms): 30 s on 8 vCPUs (AMD EPYC).", "the guest's own crystal, relaxed in PBEsol, in our DFT code (2 atoms): 14 s on 8 vCPUs (AMD EPYC)."]}